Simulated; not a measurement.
{"formula": "Ti12CuAl3", "space_group": "P4/mmm", "property": "Bader charges", "method": {"name": "r²SCAN, with Bader's analysis of the density", "program": "our DFT code", "known_error": "In our tests on over 100 crystals, our DFT code's and VASP's mean charges of an element differed by 0.01 e in the median, and by about 0.3 e at most, in perchlorates, where our DFT code's match a calculation with all the electrons."}, "notes": ["Sites are numbered by element in the order of the structure's list, and are given only where an element's atoms differ by 0.05 e or more.", "A Bader charge is not an oxidation state: in a salt it's usually smaller, and in an alloy it also counts how the atoms share the space.", "Our own script averages the atoms' charges, and gives any maximum of the density on a bond between two like atoms of a non-metal or metalloid to those atoms.", "Electrons between the atoms, as in an electride, count as an atom's unless the density has a maximum there.", "The remaining notes are on the crystal's structure and ground state.", "r²SCAN can give a metal moments that are too large, or that the real one lacks, and can choose the wrong order."], "caution": "The crystal's structure or ground state is in some doubt; see the notes after the results.", "values": {"mean_charges_e": {"Ti": 0.49, "Cu": -1.78, "Al": -1.36}, "charges_of_unlike_sites_e": {"Ti1": 0.5, "Ti2": 0.44, "Ti3": 0.48, "Ti4": 0.55, "Ti5": 0.45}, "mean_basin_volumes_Å3": {"Ti": 14.4, "Cu": 21.5, "Al": 22.3}}, "structure": {"cell": {"a": 4.026, "c": 16.133}, "sites": [["Ti", "1a", 0, 0, 0], ["Ti", "1b", 0, 0, 0.5], ["Ti", "2g", 0, 0, 0.2455], ["Ti", "4i", 0, 0.5, 0.122], ["Ti", "4i", 0, 0.5, 0.3741], ["Cu", "1c", 0.5, 0.5, 0], ["Al", "1d", 0.5, 0.5, 0.5], ["Al", "2h", 0.5, 0.5, 0.2461]], "relaxed_in": "r²SCAN", "starting_structure": "a calculated one from the Alexandria database"}, "ground_state": {"method": "r²SCAN", "program": "our DFT code", "energy_above_hull_meV_per_atom": 44, "magnetic_order": "antiferromagnetic"}, "notes_on_the_results": {"notes": ["The remaining notes are on the crystal's structure and ground state.", "In its magnetic order, a distortion strains the crystal by up to 0.3%, which is averaged out in the structure that is given."]}, "run_times": {"this_property": ["Our DFT code, r²SCAN single point with Bader charges (32 atoms, 396 k-points, spin-polarised): 5.5 min on 16 vCPUs (Intel Xeon)."]}}